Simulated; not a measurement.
{"formula": "Ti5Ru4In", "space_group": "P4/mmm", "property": "orbital make-up of the electronic states", "method": {"name": "r²SCAN, with Löwdin's projections of the states", "program": "our DFT code", "known_error": "In our tests on 61 crystals, our DFT code and VASP agreed within 0.05 eV on a centre and 1 point on a share nine times in ten, but another choice of orbitals often changes a share by 10 to 60% of itself, and typically moves a centre by 0.1 eV, or by 0.3 for an early metal's d and 0.7 for a metal's p."}, "notes": ["Our DFT code projects the states on free atoms' orbitals, made orthogonal by Löwdin's method, and our own script averages over energy, so counts and shares are approximate.", "A shell's centre is the mean energy of the middle 80% of its filled states, over all its element's atoms, and its marks are the means around their 10% and 90% points. Its count includes its share of the bonds, so a formally empty shell has one too.", "Energies are from the Fermi level, and states are counted down to −12 eV, or −17 for Ti 3d, In 5s and In 5p. A shell may have gaps between its marks, so its centre is a mean and needn't be a level. Weight in a distant band can pull a mark far out, and the centre too.", "Densities of states are of both spins, and are converged to about 5%, except beside narrow peaks and in dips. Those at the Fermi level are averaged over about 0.1 eV, so beside a steep edge they take in its tail.", "The rest of the states lies in shells that aren't named, such as most elements' outer s, or in no orbital, as between the atoms. Most metals' empty p shells aren't projected on, so their neighbours' counts and shares take in part of that weight.", "These states are calculated without spin–orbit coupling, which would split In 5p."], "structure": {"cell": {"a": 3.073, "c": 16.217}, "sites": [["Ti", "1a", 0, 0, 0], ["Ti", "2g", 0, 0, 0.1886], ["Ti", "2g", 0, 0, 0.3754], ["Ru", "2h", 0.5, 0.5, 0.094], ["Ru", "2h", 0.5, 0.5, 0.283], ["In", "1d", 0.5, 0.5, 0.5]], "relaxed_in": "r²SCAN", "starting_structure": "a calculated one from the Alexandria database"}, "values": {"filled_shells": {"Ti 3d": {"electrons_per_atom": 2.8, "centre_eV": -2.58, "lower_mark_eV": -4.6, "upper_mark_eV": -0.6}, "Ru 4d": {"electrons_per_atom": 7.4, "centre_eV": -3.17, "lower_mark_eV": -4.6, "upper_mark_eV": -1.7}, "In 5s": {"electrons_per_atom": 1.1, "centre_eV": -6.64, "lower_mark_eV": -9.2, "upper_mark_eV": -3.2}, "In 5p": {"electrons_per_atom": 2.5, "centre_eV": -3.41, "lower_mark_eV": -7.3, "upper_mark_eV": -1.2}}, "states_at_the_fermi_level_per_eV_per_atom": 0.26, "mean_states_per_eV_per_atom_in_ranges_from_the_fermi_level": {"−1.5 to 0 eV": 0.49, "−0.3 to 0 eV": 0.32, "0 to 0.3 eV": 0.51, "0 to 1.5 eV": 1.38}, "shares_at_the_fermi_level_percent": {"Ti 3d": 75, "Ru 4d": 13, "In 5p": 3, "the rest": 9}, "states_at_the_fermi_level_per_eV_per_atom_of_its_element": {"Ti 3d": 0.39, "Ru 4d": 0.086, "In 5s": 0.001, "In 5p": 0.069}}, "ground_state": {"method": "r²SCAN", "program": "our DFT code", "energy_above_hull_meV_per_atom": 43, "magnetic_order": "none"}, "notes_on_the_results": {"notes": ["Within 1.5 eV of the Fermi level the density of states, per eV and atom and averaged over about 0.1 eV, is highest (2.24) at +1.00 eV. Within 1.5 eV of the Fermi level it is lowest (0.24) at −0.05 eV."]}, "run_times": {"this_property": ["Our DFT code, r²SCAN single point with density of states (10 atoms, 432 k-points, 1,764-point k-mesh for the density of states): 13 s on 16 vCPUs (AMD EPYC)."]}}